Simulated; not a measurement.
{"formula": "Sc3CoGa2", "space_group": "Pnma", "property": "orbital make-up of the electronic states", "method": {"name": "r²SCAN, with Löwdin's projections of the states", "program": "our DFT code", "known_error": "In our tests on 61 crystals, our DFT code and VASP agreed within 0.05 eV on a centre and 1 point on a share nine times in ten, but another choice of orbitals often changes a share by 10 to 60% of itself, and typically moves a centre by 0.1 eV, or by 0.3 for an early metal's d and 0.7 for a metal's p."}, "notes": ["Our DFT code projects the states on free atoms' orbitals, made orthogonal by Löwdin's method, and our own script averages over energy, so counts and shares are approximate.", "A shell's centre is the mean energy of the middle 80% of its filled states, over all its element's atoms, and its marks are the means around their 10% and 90% points. Its count includes its share of the bonds, so a formally empty shell has one too.", "Energies are from the Fermi level, and states are counted down to −12 eV, or −17 for Sc 3d, Ga 4s and Ga 4p. A shell may have gaps between its marks, so its centre is a mean and needn't be a level. Weight in a distant band can pull a mark far out, and the centre too.", "Densities of states are of both spins, and are converged to about 5%, except beside narrow peaks and in dips. Those at the Fermi level are averaged over about 0.1 eV, so beside a steep edge they take in its tail.", "The rest of the states lies in shells that aren't named, such as most elements' outer s, or in no orbital, as between the atoms. Most metals' empty p shells aren't projected on, so their neighbours' counts and shares take in part of that weight.", "The d shell of Sc is wide enough to take in part of the neighbours' states, so its weight in the filled states and at the Fermi level can be too high.", "The remaining notes are on the crystal's structure and ground state.", "r²SCAN puts the magnetic metals Cr, Fe and Co too low in energy beside many of their compounds, so one that has been made can seem unstable, most of all where that element is among its competing phases.", "r²SCAN can give a metal moments that are too large, or that the real one lacks, and can choose the wrong order."], "values": {"filled_shells": {"Sc 3d": {"electrons_per_atom": 1.8, "centre_eV": -1.53, "lower_mark_eV": -4.7, "upper_mark_eV": -0.3}, "Co 3d": {"electrons_per_atom": 7.9, "centre_eV": -1.87, "lower_mark_eV": -2.9, "upper_mark_eV": -0.7}, "Ga 4s": {"electrons_per_atom": 1.3, "centre_eV": -6.49, "lower_mark_eV": -7.7, "upper_mark_eV": -3.5}, "Ga 4p": {"electrons_per_atom": 2.7, "centre_eV": -2.02, "lower_mark_eV": -4.2, "upper_mark_eV": -0.5}}, "states_at_the_fermi_level_per_eV_per_atom": 0.5, "mean_states_per_eV_per_atom_in_ranges_from_the_fermi_level": {"−1.5 to 0 eV": 0.96, "−0.3 to 0 eV": 0.71, "0 to 0.3 eV": 0.68, "0 to 1.5 eV": 0.82}, "shares_at_the_fermi_level_percent": {"Sc 3d": 54, "Ga 4p": 21, "Co 3d": 19, "Ga 4s": 1, "the rest": 6}, "states_at_the_fermi_level_per_eV_per_atom_of_its_element": {"Sc 3d": 0.54, "Co 3d": 0.56, "Ga 4s": 0.009, "Ga 4p": 0.32}}, "structure": {"cell": {"a": 10.999, "b": 4.172, "c": 9.75}, "sites": [["Sc", "4c", 0.0481, 0.25, 0.1353], ["Sc", "4c", 0.2328, 0.25, 0.8101], ["Sc", "4c", 0.3671, 0.25, 0.0797], ["Co", "4c", 0.1196, 0.25, 0.3927], ["Ga", "4c", 0.314, 0.25, 0.5084], ["Ga", "4c", 0.4904, 0.25, 0.8281]], "relaxed_in": "r²SCAN", "starting_structure": "a calculated one from the Alexandria database"}, "ground_state": {"method": "r²SCAN", "program": "our DFT code", "energy_above_hull_meV_per_atom": 68, "magnetic_order": "antiferromagnetic"}, "notes_on_the_results": {"notes": ["Within 1.5 eV of the Fermi level the density of states, per eV and atom and averaged over about 0.1 eV, is highest (1.28) at −1.30 eV. Within 1.5 eV of the Fermi level it is lowest (0.50) at the Fermi level."]}, "run_times": {"this_property": ["Our DFT code, r²SCAN single point with density of states (24 atoms, 144 k-points, 672-point k-mesh for the density of states, spin-polarised): 16 min on 16 vCPUs (Intel Xeon)."]}}